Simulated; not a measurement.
{"formula": "HgCd2Te2Se", "space_group": "Cmc2_1", "property": "point defect", "of": {"defect": "Cr on Cd's site"}, "method": {"name": "r²SCAN+rVV10 supercell at one k-point, searched from several starting structures in PBEsol, corrected for its size, and set against HSE06's band edges", "program": "VASP 6.6.1, with our DFT code for the band edges and the permittivity, and pydefect 0.10.1 for the correction", "known_error": "Twenty-nine levels of Ti to Cu, nearly all in tetrahedral semiconductors, were 0.2 eV from measured ones on average, but both in gaps of over 3.5 eV were 0.8 too high; formation energies were 0.5 eV off for Schottky and Frenkel pairs, nearly all in halides, and a like calculation of neutral oxygen vacancies was 0.8 eV off."}, "notes": ["Charges from +4 to −4 were calculated, in a supercell of 48 atoms whose images lie 10.8 Å apart. There, at one mean-value k-point, away from Γ, VASP relaxed 50 defect structures with PBEsol, and then, with r²SCAN+rVV10, the best at each charge that the defect held. A relaxation stops, often at its first step in the second functional, once it is predicted to gain under 4 meV more in the first or 8 meV in the second, and that gain is counted. One that runs out of steps may have up to 50 meV left. The size correction (after Kumagai and Oba) uses a static permittivity of 12.6 to 13.7 by axis.", "Where Cr has a partly filled d or f shell, its levels are less sure, since r²SCAN misplaces such a shell.", "Only the nearest neighbours are listed, so longer bonds may be left out.", "The remaining notes are on the crystal's structure and ground state.", "Without spin–orbit coupling, a narrow gap in r²SCAN+rVV10 of a compound of Sb, Te, Hg or Tl can be too wide as well as too narrow.", "With spin–orbit coupling a gap in r²SCAN+rVV10 is usually too narrow, so it needn't be nearer the real one than the gap without."], "caution": "Some of these results are doubtful; see the notes after them.", "values": {"host_band_gap_eV": 1.01, "stable_charges": [1, 0], "transition_levels": [{"charges": "+1/0", "above_valence_band_eV": 0.4, "below_conduction_band_eV": 0.61}], "formation_energy_with_fermi_level_at_valence_band_top_eV": {"+2": 0.93, "+1": 0.9, "0": 1.3, "-1": 2.46}, "formation_energy_with_fermi_level_in_mid_gap_eV": 1.3, "growth_for_these_energies": {"favours_the_defect": "most", "chemical_potentials_from_elements_at_0_K_eV": {"Cr": -1.06, "Cd": -0.71}, "in_equilibrium_with": ["the phases into which the crystal would decompose, in its place", "elemental Hg", "solid CdSe from the Materials Project", "solid CdTe from the Materials Project", "solid HgTe from the Materials Project", "solid CdCr₂Se₄ from the Materials Project"]}, "unpaired_electrons": {"+1": 3, "0": 4}, "capture_of_a_carrier": {"charge_before": 1, "captures": "electron", "zero_phonon_line_eV": 0.61, "relaxation_energy_eV": 0.18, "mean_phonon_energy_meV": 17, "huang_rhys_factor": 10.5, "classical_barrier_to_nonradiative_capture_eV": 0.26, "emission_peak_if_radiative_eV": 0.43, "emission_width_at_300_K_eV": 0.23}}, "structure": {"cell": {"a": 13.528, "b": 7.801, "c": 7.404}, "sites": [["Hg", "4a", 0, 0.1631, 0], ["Cd", "8b", 0.158, 0.3232, 0.4751], ["Te", "8b", 0.1656, 0.3336, 0.8561], ["Se", "4a", 0, 0.1575, 0.361]], "relaxed_in": "r²SCAN+rVV10", "starting_structure": "a calculated one from the Alexandria database"}, "ground_state": {"method": "r²SCAN+rVV10", "program": "our DFT code", "energy_above_hull_meV_per_atom": 35, "magnetic_order": "none"}, "notes_on_the_results": {"notes": ["Aligned by the mean electrostatic potential, HSE06's valence-band top lies 0.22 eV below r²SCAN+rVV10's, and its conduction-band bottom 0.22 eV above r²SCAN+rVV10's, whose gap is 0.57 eV with the supercell's settings. These values leave out spin–orbit coupling, which narrows the ground state's gap by 0.19 eV. Unless it is said below, a deep level stays put while those edges move, so its depth changes by that edge's shift.", "No negative state was found to be stable in the gap (though the crossing (0/−1) lies only 0.15 eV inside the conduction band).", "At a charge of +1, with three unpaired electrons and 86% of the atoms' spin on one Cr, it has 1 Se at 2.43 Å and 3 Te at 2.68 Å, where Cd had 1 Se at 2.64 Å and 3 Te at 2.82 Å. At a charge of 0, with four unpaired electrons and 91% of the atoms' spin on one Cr, it has 1 Se at 2.50 Å and 3 Te at 2.69 to 2.75 Å, where Cd had 1 Se at 2.64 Å and 3 Te at 2.82 Å.", "These energies put the crystal 35 meV per atom above its competing phases of other formulas, so it is taken as level with them, which narrows the chemical potentials' range or fixes them.", "At a charge of +1 the defect can capture an electron from the conduction-band bottom, which frees 0.61 eV. The atoms then move, by 4.8 amu^½ Å in mass-weighted distance, and give 0.18 eV to phonons, so the emission peaks at 0.43 eV. Of that relaxation, 0.06 eV is the correction for the cell's size, mostly for the ions' polarisation beyond it. The motion and its forces are only those within the cell. By the forces that set off that motion, the phonons' mean energy is 17 meV, and so the Huang–Rhys factor is 10. That makes the band 0.13 eV wide at half its height in the cold, and 0.23 eV at 300 K. The two states' parabolas cross 0.26 eV up, which is the classical barrier to capture without light. Any error in HSE06's gap passes into these energies. Stiff modes rule the phonons' mean energy, so the Huang–Rhys factor is a lower bound. This isn't the light of a transition within Cr's own d or f shells, which wasn't calculated. In our tests in GaN, this method's emission peaks were 0.15 to 0.9 eV too low.", "With the Fermi level at the valence-band top, the formation energy is 3.11 eV at a charge of +4, 5.88 eV at −2 and 10.45 eV at −4. By these runs those charges are never stable, and in a larger cell the defect may not keep them."]}, "run_times": {"this_property": ["Our DFT code, r²SCAN single point, 2 runs (12 atoms): 14 s (3×3×3 k-mesh) and 35 s (5×5×5 k-mesh) on 4 vCPUs (AMD EPYC).", "Our DFT code, r²SCAN single point with band energies (12 atoms, 72 k-points, bands at 76 k-points): 23 s on 16 vCPUs (AMD EPYC).", "Our DFT code, r²SCAN single point with band energies (12 atoms, 72 k-points, bands at 4 k-points): 23 s on 4 vCPUs (AMD EPYC).", "Our DFT code, HSE06 single point (12 atoms, 36 k-points): 2.3 min on 16 vCPUs (AMD EPYC).", "Our DFT code, r²SCAN single point with band energies (12 atoms, 60 k-points, bands at 4 k-points): 24 s on 4 vCPUs (AMD EPYC).", "Our DFT code, r²SCAN DFPT Γ-point phonons, permittivity and Born charges with their ground state (12 atoms, 5×5×5 k-mesh, further k-points of its own for the field's response): 3.7 min on 16 vCPUs (AMD EPYC).", "pydefect, finite-size charge corrections, 53 runs: 2 to 3 s each on 4 vCPUs (AMD EPYC), summing to 1.9 min.", "Its runs, timed or not, include those on the perfect crystal, and any on an element, but not those behind its hull of competing phases."]}}